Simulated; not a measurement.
{"formula": "ErPd2Si", "space_group": "Pnma", "property": "optical response and colour of a metal", "method": {"name": "r²SCAN", "program": "our DFT code", "known_error": "In our tests on 21 metals, its reflectance near 633 nm missed the measured one by 4 percentage points in the median, but by 19 to 28 in copper, TiN and AuAl₂, and in an earlier test by 38 in VN."}, "notes": ["The spectrum is that of independent particles, without local fields or spin–orbit coupling. The free electrons' damping isn't calculated, but taken as 0.1 eV. The transitions between bands are smeared by 0.1 eV, and their lifetimes, which would smooth peaks and dips, are left out.", "A reflectance is a flat surface's at normal incidence, and the colour is that of its mirror reflection in daylight. They and ε are means over polarisations. The film is free-standing and has that mean ε, and the sunlight is AM1.5G. The sphere is far smaller than the wavelength, and a value for a range is a mean over photon energy.", "The 4f electrons of Er are held in the core, so every transition from or to them is missing.", "The lowest plasmon is taken as the first energy at which ε₁ rises through zero with an ε₂ under 2, or under 5 if that zero is sharp. The strongest peak of energy loss can lie far higher. Over 8 eV ε₁ often grazes zero, so the plasmon can be many eV wide, and another zero could have counted. Its energy hasn't been tested against measurement.", "The remaining notes are on the crystal's structure and ground state.", "Er is calculated as trivalent, with its 4f electrons held in the core, so their moment and levels are left out. Its PAW file is pslibrary's, regenerated with an added f projector that was set by agreement with VASP."], "structure": {"cell": {"a": 7.237, "b": 6.927, "c": 5.474}, "sites": [["Er", "4c", 0.0277, 0.25, 0.1427], ["Pd", "8d", 0.1785, 0.0515, 0.593], ["Si", "4c", 0.3778, 0.25, 0.858]], "relaxed_in": "r²SCAN", "starting_structure": "a calculated one from the Materials Project"}, "values": {"unscreened_plasma_energy_of_free_electrons_eV": 2.54, "least_unscreened_plasma_energy_over_polarisations_eV": 2.06, "polarisation_of_plasmon_and_onset": "along b", "lowest_plasmon_eV": 15.63, "interband_onset_eV": null, "reflectance_percent": {"450 nm": 48, "550 nm": 52, "633 nm": 53, "650 nm": 52}, "permittivity_at_633_nm": {"ε1": 3.7, "ε2": 23}, "interband_ε2": {"0.5 eV": 47, "0.75 eV": 35, "1 eV": 27, "1.25 eV": 27, "1.5 eV": 27, "2 eV": 23, "3 eV": 11, "5 eV": 7.0}, "colour_CIELAB": {"L*": 78, "a*": -1, "b*": 5, "C*": 5}, "sunlight_absorbed_by_an_opaque_piece_percent": 46, "daylight_through_a_10_nm_film_percent": 24, "width_of_hyperbolic_range_eV": 0.0, "absorption_of_a_small_sphere_in_water_um2_per_um3": {"400 to 700 nm": 17, "700 to 1350 nm": 5.0}, "mean_interband_ε2_from_800_to_2500_nm": 31}, "ground_state": {"method": "r²SCAN", "program": "our DFT code", "energy_above_hull_meV_per_atom": 0, "magnetic_order_without_4f_moments": "none"}, "notes_on_the_results": {"notes": ["The free electrons' plasma energy is 2.54 eV (2.4 along a, 3.1 along b and 2.1 along c). The plasmon is given for light polarised along b, where the crystal conducts best. That polarisation's ε₁ first rises through zero at 0.81 eV, but with an ε₂ of 36 that is too damped to count as a plasmon. The lowest zero that is sharp, or has little loss, is the plasmon at 15.63 eV.", "For light polarised along b, the ε₂ of the transitions between bands is already over 1 at 0.3 eV, the lowest energy that is looked at, so no onset is given. A clear window, in which it stays under 1 just above the plasmon, is looked for only where the plasmon lies under 5 eV.", "At 633 nm, depending on the polarisation, it reflects 59% along a, 50% along b and 50% along c, a contrast of 9 points.", "The absorption of a small sphere of it in water has no strong, clear peak between 0.5 and 5 eV, but rises to 54 μm² per μm³ by 5 eV. The sphere's plasmon needs ε₁ near −3.5 and a small ε₂.", "From 3.16 eV to 4.56 eV, ε₁ is negative for one polarisation and positive for another, and that is the widest of several such stretches. But to count as hyperbolic it has to be larger in size than ε₂ in both, and no such range is 0.05 eV wide. Within that stretch it comes nearest at 4.23 eV, where ε is 0.05 + 9.0i along a, −1.6 + 8.0i along b and 2.0 + 9.3i along c."]}, "run_times": {"this_property": ["Our DFT code, r²SCAN single point with independent-particle optics (16 atoms, 240 k-points, 142 empty bands): 38 min on 16 vCPUs (AMD EPYC)."]}}